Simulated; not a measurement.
{"formula": "ZrAl2Si", "space_group": "I4/mmm", "property": "Bader charges", "method": {"name": "r²SCAN, with Bader's analysis of the density", "program": "our DFT code", "known_error": "In our tests on over 100 crystals, our DFT code's and VASP's mean charges of an element differed by 0.01 e in the median, and by about 0.3 e at most, in perchlorates, where our DFT code's match a calculation with all the electrons."}, "notes": ["A Bader charge is not an oxidation state: in a salt it's usually smaller, and in an alloy it also counts how the atoms share the space.", "Our own script averages the atoms' charges, and gives any maximum of the density on a bond between two like atoms of a non-metal or metalloid to those atoms.", "Electrons between the atoms, as in an electride, count as an atom's unless the density has a maximum there."], "values": {"mean_charges_e": {"Zr": 1.07, "Al": 0.1, "Si": -1.28}, "mean_basin_volumes_Å3": {"Zr": 15.0, "Al": 15.2, "Si": 21.1}}, "structure": {"cell": {"a": 3.84, "c": 9.042}, "sites": [["Zr", "2a", 0, 0, 0], ["Al", "4d", 0, 0.5, 0.25], ["Si", "2b", 0, 0, 0.5]], "relaxed_in": "r²SCAN", "starting_structure": "a calculated one from the Alexandria database"}, "ground_state": {"method": "r²SCAN", "program": "our DFT code", "energy_above_hull_meV_per_atom": 43, "magnetic_order": "none"}, "run_times": {"this_property": ["Our DFT code, r²SCAN single point with Bader charges (4 atoms, 3,200 k-points): 11 s on 4 vCPUs (AMD EPYC)."]}}